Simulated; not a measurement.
{"formula": "Au", "space_group": "Fm-3m", "property": "relaxed structure and ground state", "method": {"name": "PBE+D3", "program": "dft", "in_general": "The crystal is relaxed with density functional theory in a plane-wave PAW code, using PBE+D3, with spin. That is PBE, a GGA functional, with the D3(BJ) correction for dispersion forces. DFT starts from a learned potential's guess (PET-MAD or PET-OMat) where that lies near the starting structure, and from the starting structure too where the guess goes far. A few collinear magnetic orders are tried wherever a moment survives, and the relaxation keeps the starting symmetry unless such an order lowers it. All this is at 0 K, for perfectly ordered crystals, without zero-point energy, spin–orbit coupling or a Hubbard U."}, "structure": {"cell": {"a": 4.102}, "sites": [["Au", "4a", 0, 0, 0]], "relaxed_in": "PBE+D3", "starting_structure": "a measured one from the Crystallography Open Database", "before_relaxation": {"space_group": "Fm-3m", "cell": {"a": 4.072}, "sites": [["Au", "4a", 0, 0, 0]]}}, "values": {"volume_Å3_per_atom": 17.26, "density_g_per_cm3": 18.95, "formation_energy_eV_per_atom": 0.0, "band_gap_eV": 0.0, "magnetic_order": "none"}, "measured": ["Measured at 293 K: a = 4.072 Å (Suh et al., Journal of Materials Science, 1988; COD 9013035). The relaxed volume is 2.2% larger."], "notes_on_the_results": {"notes": ["Relaxed Au: space group Fm-3m, 1 atom in the primitive cell, 17.26 Å³ per atom, 18.95 g/cm³", "Neighbours: Au has 12 Au at 2.90 Å [cuboctahedron].", "Formation energy: 0.000 eV per atom, from fcc Au (space group Fm-3m).", "Magnetism: no moments. No lower state came from starting with parallel spins.", "Band gap (PBE+D3): none, so it is a metal. The density of states at the Fermi level, averaged over about 0.1 eV, is 0.28 per eV per atom."]}, "run_times": {"this_calculation": ["PBE+D3 single point, 3 runs (1 atom): from 1 s (15×15×15 k-mesh, light settings) to 3 s (15×15×15 k-mesh, spin-polarised, light settings) on 4 vCPUs (Intel Xeon), summing to 6 s.", "PBE+D3 relaxation, 2 runs (1 atom): 3 s (17×17×17 k-mesh, 5 steps) and 8 s (23×23×23 k-mesh, 4 steps) on 4 vCPUs.", "PBE+D3 single point with band energies (1 atom, 14×14×14 k-mesh, bands at 376 k-points): 2 s on 4 vCPUs (Intel Xeon).", "s-dftd3, D3 dispersion energies at several volumes (1 atom): 1 s on 4 vCPUs (Intel Xeon).", "Together these used 80 vCPU-seconds."]}}